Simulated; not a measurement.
{"formula": "CsTiW2O8", "space_group": "C2/m", "property": "refractive index and optical absorption", "method": {"name": "r²SCAN+U by independent particles, moved to HSE06's gap, without excitons, local fields, phonons or spin–orbit coupling", "program": "dft", "known_error": "We have no test on magnets, and in our tests on 54 other crystals with direct gaps over 1.2 eV, it missed the refractive index measured below the gap by 3% on average."}, "notes": ["In a magnet one shift for all transitions is crude, and those within an ion's own shell, which colour many such crystals, are missing. If p, d or f levels of W form a band edge, spin–orbit coupling mixes them, which can brighten a weak or forbidden transition, though not one that parity forbids, and can shrink the spread between polarisations.", "HSE06 can hold up moments and open a false gap in a compound that is really a metal, as many with one d electron or a mixed valence are.", "The onsets share the error of HSE06's gap. In our tests on seven magnetic oxides of Ti or V, HSE06's gap was 0.9 to 2.2 eV wider than the measured one.", "The remaining notes are on the crystal's structure and ground state.", "r²SCAN+U can choose the wrong magnetic order, or give one to a crystal that really has none.", "A U can give moments to a compound with one d electron that really has none, as it does the metal SrVO₃, and VO₂, whose ions really pair.", "With a U, an order of the d orbitals can distort a crystal far more than it really does."], "caution": "The crystal's structure or ground state is in some doubt; see the notes after the results.", "values": {"refractive_index_at_long_wavelengths": 1.82, "electronic_permittivity": 3.33, "refractive_index_at_589_nm": 1.9, "refractive_index_at_589_nm_by_polarisation": {"at 42° from c": 1.85, "at 44° from a": 1.9, "at 15° from b": 1.94}, "birefringence_at_long_wavelengths": 0.045, "birefringence_at_589_nm": 0.09, "abbe_number": null, "onset_of_direct_absorption_at_1_per_μm_eV": 2.48, "onset_above_band_gap_eV": 0.39, "onset_of_direct_absorption_at_10_per_μm_eV": 3.28, "direct_absorption_at_589_nm_per_μm": 0, "efficiency_of_an_ideal_solar_cell_0.5_μm_thick_by_direct_absorption_percent": 10.1}, "structure": {"cell": {"a": 9.996, "b": 5.802, "c": 8.091, "beta": 90.58}, "sites": [["Cs", "2a", 0, 0, 0], ["Ti", "2c", 0, 0, 0.5], ["W", "4i", 0.3307, 0, 0.7171], ["O", "4i", 0.1573, 0, 0.6532], ["O", "4i", 0.3373, 0, 0.9321], ["O", "8j", 0.0865, 0.2472, 0.3544]], "relaxed_in": "r²SCAN+U (U = 1.4 eV on Ti and 3 eV on W)", "starting_structure": "a calculated one from the Open Quantum Materials Database"}, "ground_state": {"method": "r²SCAN+U", "program": "dft", "energy_above_hull_meV_per_atom": 70, "magnetic_order": "antiferromagnetic"}, "notes_on_the_results": {"notes": ["Every transition is moved up by 0.78 eV, which makes the least direct gap 2.21 eV, as in HSE06. The band gap in HSE06 is 2.10 eV, and without phonons nothing is absorbed between the two.", "The transition across r²SCAN+U's least direct gap is forbidden or nearly so: its Kane energy 2|p|²/m is under 0.01 eV. No transition at that point up to 3.0 eV higher has a mean Kane energy of 1 eV.", "Some polarisation reaches 1 per μm at 2.26 eV, and at 5.19 eV all of them do, a spread of 2.93 eV. The first polarisation lies at 11° from a and the last at 50° from a, 59° apart. In between, the strongest absorption falls back to 0.93 per μm, at 2.72 eV.", "Up to 9 eV, the mean ε₂, smoothed by 0.1 eV, has peaks of 1.0 at 3.4 eV, 4.8 at 6.8 eV and 2.6 at 8.7 eV.", "The mean index rises by 0.0180 from 656 to 486 nm, for an Abbe number of 49.8, which doesn't count, since the crystal absorbs at or near those wavelengths.", "Sunlight (AM1.5G) offers 12.6 mA/cm² above the band gap of 2.10 eV, of which a film 500 nm thick on a mirror, with no reflection at its front, absorbs 6.2 by direct transitions. With only the radiative loss of a perfect absorber with that gap, a film's efficiency would be 10.1%.", "The remaining notes are on the crystal's structure and ground state.", "The crystal's relaxation began in space group P-3m1 with 12 atoms in the primitive cell, and didn't keep that symmetry.", "The lowest calculated mixture of competing phases rests on the fitted energy of W, with which that metal's compounds are usually off by 0.1 eV for each of its atoms, and seldom by over 0.3. Alloys and other metal-rich compounds of W are left out in r²SCAN+U, and one of them might lower the mixture.", "The pattern of the opposed spins is in doubt, since the order that was lowest in rougher runs seems to lack a change of structure by which the ground state gained."]}, "run_times": {"this_property": ["HSE06 single point with band energies (24 atoms, 18 k-points, bands at 6 k-points, spin-polarised): 1.9 min on 16 vCPUs (Intel Xeon).", "r²SCAN+U single point with independent-particle optics (24 atoms, 96 k-points, 24-point k-mesh for the optics, 218 bands, k·p interpolation between the k-points, spin-polarised): 3.4 min on 16 vCPUs (Intel Xeon).", "r²SCAN+U single point with independent-particle optics (24 atoms, 96 k-points, 1 k-point for the optics, 64 empty bands, spin-polarised): 2.7 min on 16 vCPUs (Intel Xeon).", "Together these used 2.1 vCPU-hours."]}}